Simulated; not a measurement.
{"formula": "Cs3K2OsO6", "space_group": "C2/m", "property": "band gap", "method": {"name": "HSE06, without phonons or spin–orbit coupling", "program": "dft", "known_error": "In our one test on a magnet of a 4d or 5d metal HSE06's gap was about 2 eV wider than the measured one, and in 44 magnetic insulators of 3d metals it missed by 0.7 eV on average."}, "notes": ["The least direct gap is taken within one spin.", "HSE06's band edges were sought on its k-mesh, at points where the ground state's bands lie at or near their edges, and where its own levels pointed to a narrower gap. So a place that symmetry doesn't fix is usually taken from those bands, and is only rough.", "HSE06 with spin–orbit coupling isn't set up here for magnets.", "Spin–orbit coupling, which is left out, may change this gap.", "An atomic sphere holds only a third to three quarters of a 4d or 5d ion's spin.", "Coordinates of k are in the reciprocal axes of the conventional cell.", "The remaining notes are on the crystal's structure and ground state.", "Without a U, r²SCAN can turn an insulating oxide or halide with moments into a metal.", "The magnetic orders were compared without spin–orbit coupling, which is strong on Os, and can change which is lowest.", "r²SCAN can give a metal moments that are too large, or that the real one lacks, and can choose the wrong order."], "caution": "Some of these results are doubtful; see the notes after them.", "values": {"band_gap_eV": 1.05, "gap_type": "indirect, but nearly direct", "valence_top_at": "near k = (0.63, 0, −0.39)", "conduction_bottom_at": "zone-boundary point k = (0.5, 0.5, −0.5)", "least_direct_gap_eV": 1.08, "least_direct_gap_at": "zone-boundary point k = (0.5, 0.5, −0.5)", "band_gap_with_spin_orbit_eV": null, "sizes_of_the_largest_moments_within_atomic_spheres_μB": {"Os": 0.44}}, "structure": {"cell": {"a": 6.53, "b": 11.301, "c": 6.679, "beta": 108.57}, "sites": [["Cs", "2a", 0, 0, 0], ["Cs", "4g", 0, 0.3295, 0], ["K", "4h", 0, 0.1659, 0.5], ["Os", "2d", 0, 0.5, 0.5], ["O", "4i", 0.3202, 0, 0.6809], ["O", "8j", 0.1773, 0.3804, 0.668]], "relaxed_in": "r²SCAN", "starting_structure": "a calculated one from the Alexandria database"}, "ground_state": {"method": "r²SCAN", "program": "dft", "energy_above_hull_meV_per_atom": 12, "band_gap_eV": 0.0, "band_gap_with_spin_orbit_eV": 0.0, "magnetic_order": "ferromagnetic", "kind_of_order_is_decided_in_this_method": false}, "notes_on_the_results": {"notes": ["Both edges belong to the majority spin.", "HSE06 can hold up moments and open a false gap in a compound of a 4d or 5d metal that is really a metal, as many ruthenates and molybdates are.", "The structure was relaxed as a metal's, since r²SCAN leaves it no gap.", "The remaining notes are on the crystal's structure and ground state.", "The magnetic order is undecided, since the lowest states are too close to rank with confidence.", "Spin–orbit coupling takes the ground state's density of states at the Fermi level from 0.28 to 0.34 per eV per atom."]}, "run_times": {"this_property": ["HSE06 single point with band energies, 2 runs (12 atoms, 4×4×4 k-mesh, spin-polarised): 33 s (bands at 8 k-points) and 67 s (bands at 4 k-points) on 16 vCPUs."]}}